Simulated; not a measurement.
{"what": "The passage of one Rh atom through monolayer 1H-MoTe₂ with one Te vacancy in the upper face.", "series": ["Metals through monolayer 1H-MoTe₂ with one Te vacancy in the upper face (the metal changes)", "Rh through openings in monolayer 1H-MoTe₂ (the opening changes)", "Rh through sheets with one chalcogen vacancy in the upper face (the sheet changes)"], "method": "Plane-wave PAW DFT in our DFT code, with a smooth cutoff about 450 eV, Gaussian smearing of 0.01 eV, a dipole correction and a search for lower electronic states at each minimum and top. Structures, and every value that names no other method, are from r²SCAN+rVV10 on Γ alone, at its own lattice constant. The values of HSE06+rVV10, rev-vdW-DF2, RPBE are single points at those structures, and not their own minima or saddles. HSE06's rVV10 has our DFT code's own fitted damping. RPBE has no dispersion. Each value under energies includes the change that r²SCAN+rVV10 gave on a Γ-centred 3×3 k-mesh. The periodic cell is neutral, with one guest, and the sheet free-standing, with no substrate, metal film or field. Energies are static, with no zero-point or thermal terms, and with collinear spin and no spin–orbit coupling.", "search": "The learned potential PET-MAD-S 1.6 proposed the structures: it dropped the atom on up to ten spots of each face (or of one, where they're alike) and put it at 16 random places in the sheet, all within 2.6 Å of the defect's middle, and relaxed 14 ways through, of which 1 had its minima relaxed in DFT. The minima and tops given here were then relaxed in r²SCAN+rVV10, with every atom free and the cell fixed, the tops by a climbing elastic band. The atom was also dropped into the widest channel, and straight over the potential's best landing, in r²SCAN+rVV10 itself. The path is the lowest over all those hops, which may be joined through copies by symmetry. Hops that looked far lower than the highest weren't climbed. No path was tried on which the atom stays behind in place of one of the sheet's, so a lower route may exist.", "lab_check": "The barriers are unchecked, as we found no measured one for a metal's passage through a known opening. Against related measurements, mostly on supported sheets or bulk crystals, r²SCAN+rVV10 missed two of our marks. Taking a top under the free atom's energy plus 0.3 eV as passable, it gave 4 of 5 reported outcomes (3 of them inferred with DFT's help), but not the only one that was blocked, Au at bilayer silica. For K on graphene it gave a binding 46% (0.46 eV) stronger, and a height just over 7% lower, than those on graphite, against marks of 25% and 7%. It met our marks on 6 bond lengths in graphene's holes (1.2% off on average; 4 are EXAFS fits of N-doped carbon powders) and on adatoms' sites and magnetism (5 of 6 right, but not Co's site).", "known_errors": "The search can miss a lower path or minimum. A second one, with other random starts and twice the effort, moved 5 of 58 random cases' barriers by over 0.1 eV: one down by 0.4 eV (53%), and four up by 8 to 14%. Another learned potential led DFT to a barrier over 0.1 eV lower in 2 of 27 (by 4 to 5%), and to such a deeper minimum in 1 of 28 (by 7% of its binding). Cells about twice as large moved 10 barriers by 0.05 eV on average (1.5% of their mean, but 45% of the smallest), and their binding energies by up to 7%, though the cases that depend most on the k-mesh weren't among them. In 4 cases VASP, on the same structures, differed by up to 0.02 eV in the barrier (at most 8%) and up to 0.13 eV in the binding energy (29% of that one).", "definitions": "A minimum counts if the guest has pulled none of the sheet's atoms from its place and lies within 3.4 Å of the defect's axis, or else only where no other was found. A landing is the lowest such one that an atom dropped from that side relaxed into, which can lie within the sheet, or at which the proposed paths stopped at over 2.3 Å from the middle on that side, if the way from there has the same top. A barrier is the path's top over that landing, so it leaves out the energy to get away again afterwards. The binding energy is the free atom's and the empty sheet's, less that of the deepest minimum that counts, which needn't lie on the path. A height is over the sheet's middle plane, as that lies about the atom. The solid metal is fcc Rh.", "empty_sheet": {"cell": "Mo21Te41", "unstrained_lattice_constant_A": 3.54, "faces_are_alike": false, "widest_straight_channel_radius_to_the_nuclei_A": 1.93, "cell_moment_muB": {"r²SCAN+rVV10": 0.0, "HSE06+rVV10": 0.0, "rev-vdW-DF2": 0.0, "RPBE": 0.0}, "highest_filled_and_lowest_empty_level_from_the_upper_vacuum_eV": {"r²SCAN+rVV10": [-5.1, -4.12], "HSE06+rVV10": [-5.35, -3.97]}, "about": "This is the lowest form that was found from starts near the plain cut. One whose atoms have hopped to other sites could be lower.", "largest_move_as_the_opening_relaxed_A": 0.22}, "free_atom_moment_muB": {"r²SCAN+rVV10": 3.0, "HSE06+rVV10": 3.0, "rev-vdW-DF2": 3.0, "RPBE": 3.0}, "outcome": "On the way from below the atom meets a trap, out of which it has to climb about 1.0 eV in r²SCAN+rVV10, more than the barrier from that side.", "energies": {"barrier_from_above_eV": {"r²SCAN+rVV10": 2.62, "HSE06+rVV10": 2.78, "rev-vdW-DF2": 2.6, "RPBE": 2.46}, "barrier_from_below_eV": {"r²SCAN+rVV10": 0.4, "HSE06+rVV10": 0.57, "rev-vdW-DF2": 0.37, "RPBE": 0.51}, "binding_energy_eV": {"r²SCAN+rVV10": 5.32, "HSE06+rVV10": 4.98, "rev-vdW-DF2": 5.63, "RPBE": 4.48}, "top_over_the_free_atom_eV": {"r²SCAN+rVV10": -2.7, "HSE06+rVV10": -2.19, "rev-vdW-DF2": -3.03, "RPBE": -2.02}, "deepest_minimum_over_the_solid_metal_eV": {"r²SCAN+rVV10": 0.47}, "top_over_the_solid_metal_eV": {"r²SCAN+rVV10": 3.09}, "deepest_minimum_over_an_adatom_on_the_perfect_sheet_eV": {"r²SCAN+rVV10": -2.25, "HSE06+rVV10": -2.18, "rev-vdW-DF2": -2.25, "RPBE": -1.98}, "top_over_an_adatom_on_the_perfect_sheet_eV": {"r²SCAN+rVV10": 0.37, "HSE06+rVV10": 0.61, "rev-vdW-DF2": 0.35, "RPBE": 0.48}}, "agreement": {"barrier_from_above": "The 4 functionals span 0.32 eV (12% of r²SCAN+rVV10's value), and agree on the sign.", "binding_energy": "The 4 functionals span 1.15 eV (22% of r²SCAN+rVV10's value), and agree on the sign.", "top_over_the_free_atom": "The 4 functionals span 1.01 eV (37% of r²SCAN+rVV10's value), and agree on the sign."}, "rates": {"about": "log₁₀ of the passages a second of an atom at the upper landing, by Arrhenius's law with an assumed, and not calculated, attempt frequency of 10¹³ per second. It leaves out getting away on the far side, and the atom's leaving by easier ways.", "at_100_C": {"r²SCAN+rVV10": -22.4, "HSE06+rVV10": -24.5, "rev-vdW-DF2": -22.1, "RPBE": -20.2, "spread_in_decades": 4.3}, "at_400_C": {"r²SCAN+rVV10": -6.6, "HSE06+rVV10": -7.8, "rev-vdW-DF2": -6.5, "RPBE": -5.4, "spread_in_decades": 2.4}}, "landing_from_above": {"height_A": 1.26, "nearest_neighbours_A": {"Mo": [2.38, 2.38, 2.98], "Te": [2.83, 2.84]}, "guest_hirshfeld_moment_muB": 0.41, "guest_bader_charge_e": -0.45, "largest_move_of_a_sheet_atom_A": 0.36, "cell_moment_muB": {"r²SCAN+rVV10": 1.0, "HSE06+rVV10": 1.0, "rev-vdW-DF2": 1.0, "RPBE": 1.0}, "highest_filled_and_lowest_empty_level_from_the_upper_vacuum_eV": {"r²SCAN+rVV10": [-4.88, -4.38], "HSE06+rVV10": [-5.17, -4.18]}}, "landing_from_below": {"height_A": -2.9, "nearest_neighbours_A": {"Te": [2.48, 2.48, 2.49], "Mo": [2.88]}, "guest_hirshfeld_moment_muB": 0.48, "guest_bader_charge_e": -0.26, "largest_move_of_a_sheet_atom_A": 0.25, "cell_moment_muB": {"r²SCAN+rVV10": 1.0, "HSE06+rVV10": 1.0, "rev-vdW-DF2": 1.0, "RPBE": 1.0}, "highest_filled_and_lowest_empty_level_from_the_upper_vacuum_eV": {"r²SCAN+rVV10": [-5.02, -4.55], "HSE06+rVV10": [-5.31, -4.22]}}, "top_of_the_path": {"height_A": -2.34, "nearest_neighbours_A": {"Te": [2.45, 2.46, 2.5], "Mo": [2.49]}, "guest_hirshfeld_moment_muB": 0.17, "guest_bader_charge_e": -0.4, "sheet_bonds_opened": ["Mo–Te from 2.71 to 3.37 Å", "Mo–Te from 2.71 to 3.32 Å"], "largest_move_of_a_sheet_atom_A": 0.49, "cell_moment_muB": {"r²SCAN+rVV10": 1.0, "HSE06+rVV10": 1.0, "rev-vdW-DF2": 1.0, "RPBE": 1.0}, "highest_filled_and_lowest_empty_level_from_the_upper_vacuum_eV": {"r²SCAN+rVV10": [-4.89, -4.55], "HSE06+rVV10": [-5.17, -4.45]}, "energy_of_bending_the_sheet_alone_eV": 2.42}, "path": {"about": "From above to below, in r²SCAN+rVV10, without the finer mesh. Energies count from the landing from above, and the images' include the smearing's entropy.", "steps": [{"minimum_eV": 0.0, "height_A": 1.26, "nearest_neighbours_A": {"Mo": [2.38, 2.38, 2.98], "Te": [2.83, 2.84]}}, {"hop": "climbed", "top_eV": 1.49, "images_height_A": [1.26, 0.96, 0.58, 0.34, 0.05, -0.02, 0.05, 0.14, 0.09], "images_eV": [0.0, 0.35, 0.55, 0.77, 1.26, 1.49, 1.03, 0.69, 0.51], "images_cell_moment_muB": [1.0, 1.0, 1.0, 1.0, 1.0, 1.0, 1.0, 1.0, 1.0]}, {"minimum_eV": 0.51, "height_A": 0.09, "nearest_neighbours_A": {"Mo": [2.42, 2.62, 2.8], "Te": [2.59, 2.6, 2.7, 2.93]}}, {"hop": "climbed", "top_eV": 2.65, "images_height_A": [0.09, -0.25, -0.41, -0.41, -0.05, -0.62, -1.66, -2.34, -2.9], "images_eV": [0.51, 1.26, 1.01, 1.29, 0.97, 1.47, 2.2, 2.65, 2.25], "images_cell_moment_muB": [1.0, 1.0, 1.0, 1.0, 1.0, 1.0, 1.0, 1.0, 1.0], "its_dips_relaxed": [{"minimum_eV": 0.93, "height_A": -0.5, "nearest_neighbours_A": {"Mo": [2.45, 3.01, 3.07], "Te": [2.54, 2.55, 2.69, 2.7]}}, {"minimum_eV": 0.96, "height_A": -0.02, "nearest_neighbours_A": {"Mo": [2.47, 2.88, 2.89], "Te": [2.59, 2.59, 2.61, 2.61]}}]}, {"minimum_eV": 2.25, "height_A": -2.9, "nearest_neighbours_A": {"Te": [2.48, 2.48, 2.49], "Mo": [2.88]}}], "crosses_this_far_from_the_axis_A": 1.8}, "structures": {"about": "Cartesian positions in Å, from r²SCAN+rVV10, of the guest and of 24 of the sheet's atoms about its way.", "cell": [[15.928, 3.065, 0.0], [-10.619, 12.261, 0.0], [0.0, 0.0, 18.0]], "empty": ["Mo -1.62 0.94 -0.09", "Te 0.00 0.00 -2.02", "Mo -3.53 4.06 0.01", "Te -1.71 2.95 1.76", "Te -1.78 3.03 -1.82", "Mo 3.49 -2.02 -0.03", "Mo 1.62 0.93 -0.09", "Te 3.41 0.00 1.76", "Te 3.51 0.03 -1.82", "Mo 0.00 4.03 -0.03", "Te 1.71 2.94 1.76", "Te 1.78 3.02 -1.81", "Te 0.00 6.08 1.79", "Mo -3.49 -2.02 -0.03", "Te -1.70 -2.95 1.76", "Te -1.73 -3.06 -1.82", "Mo -5.28 1.03 0.02", "Te -3.40 0.01 1.76", "Te -3.51 0.03 -1.81", "Te -5.29 3.06 1.82", "Te -5.32 3.07 -1.76", "Mo -0.01 -1.87 -0.09", "Te 1.69 -2.94 1.76", "Te 1.72 -3.06 -1.81"], "landing_from_above": ["Rh 0.00 0.85 1.19", "Mo -1.97 0.95 -0.14", "Te 0.00 0.07 -1.88", "Mo -3.53 4.06 0.02", "Te -1.78 2.96 1.84", "Te -1.78 3.08 -1.81", "Mo 3.53 -1.99 -0.04", "Mo 1.97 0.95 -0.14", "Te 3.56 -0.02 1.79", "Te 3.65 -0.05 -1.98", "Mo 0.00 4.03 0.07", "Te 1.78 2.96 1.84", "Te 1.78 3.07 -1.81", "Te 0.01 6.11 1.84", "Mo -3.53 -1.99 -0.04", "Te -1.73 -2.91 1.79", "Te -1.72 -3.01 -1.79", "Mo -5.33 0.98 -0.04", "Te -3.56 -0.01 1.79", "Te -3.66 -0.05 -1.97", "Te -5.33 3.03 1.77", "Te -5.33 3.08 -1.77", "Mo 0.00 -1.87 -0.02", "Te 1.73 -2.92 1.79", "Te 1.72 -3.01 -1.78"], "landing_from_below": ["Rh -1.84 1.07 -3.09", "Mo -1.55 0.91 -0.23", "Te 0.16 -0.10 -2.18", "Mo -3.55 4.07 0.00", "Te -1.68 2.89 1.65", "Te -1.75 3.24 -1.91", "Mo 3.50 -2.02 -0.01", "Mo 1.56 0.98 -0.12", "Te 3.37 0.03 1.74", "Te 3.53 0.04 -1.78", "Mo 0.05 4.07 -0.05", "Te 1.70 2.95 1.76", "Te 1.80 3.05 -1.84", "Te 0.00 6.08 1.80", "Mo -3.49 -2.08 -0.05", "Te -1.71 -2.95 1.77", "Te -1.74 -3.09 -1.84", "Mo -5.29 1.04 0.01", "Te -3.32 0.01 1.65", "Te -3.68 -0.10 -1.91", "Te -5.27 3.05 1.83", "Te -5.32 3.07 -1.78", "Mo -0.08 -1.85 -0.12", "Te 1.66 -2.93 1.74", "Te 1.72 -3.08 -1.77"], "top_of_the_path": ["Rh -1.80 1.06 -2.55", "Mo -1.22 0.68 -0.15", "Te 0.35 -0.21 -2.30", "Mo -3.59 4.11 -0.01", "Te -1.67 2.85 1.56", "Te -1.80 3.44 -2.00", "Mo 3.54 -2.03 0.02", "Mo 1.57 0.98 -0.14", "Te 3.37 0.04 1.74", "Te 3.59 0.02 -1.76", "Mo 0.05 4.11 -0.10", "Te 1.67 2.95 1.73", "Te 1.82 3.06 -1.86", "Te -0.01 6.07 1.80", "Mo -3.52 -2.09 -0.10", "Te -1.72 -2.93 1.74", "Te -1.74 -3.11 -1.86", "Mo -5.35 1.05 -0.01", "Te -3.31 0.02 1.58", "Te -3.86 -0.15 -1.99", "Te -5.26 3.04 1.83", "Te -5.36 3.09 -1.78", "Mo -0.07 -1.86 -0.14", "Te 1.65 -2.93 1.74", "Te 1.78 -3.13 -1.75"]}, "run_times": ["relaxation with r²SCAN+rVV10 in our DFT code (3 atoms): 9 s on 8 vCPUs (AMD EPYC).", "starting structures, relaxed by the learned potential PET-MAD-S 1.6 (62 atoms): 33 s on 4 vCPUs (AMD EPYC).", "r²SCAN+rVV10 relaxations in our DFT code, with searches for lower electronic states, 25 runs (62 to 63 atoms): 121 to 676 s each on 16 vCPUs (AMD EPYC, Intel Xeon).", "a search for resting places and paths, by the learned potential PET-MAD-S 1.6 (63 atoms): 1,269 s on 8 vCPUs (AMD EPYC).", "r²SCAN+rVV10 climbing elastic band in our DFT code, with a search for lower electronic states at its top, 2 runs (63 atoms): 2,841 to 3,833 s each on 16 vCPUs (AMD EPYC).", "single points in our DFT code, with searches for lower electronic states, by r²SCAN+rVV10, rev-vdW-DF2, RPBE, 5 runs (1 to 63 atoms): 60 to 2,195 s each on 16 vCPUs (AMD EPYC, Intel Xeon).", "HSE06+rVV10 single point in our DFT code, started from r²SCAN+rVV10's, with searches for lower electronic states, 5 runs (1 to 63 atoms): 14 to 94 s each on one H200.", "single points in our DFT code, with searches for lower electronic states, by r²SCAN+rVV10 (62 atoms): 651 s on 16 vCPUs (AMD EPYC).", "r²SCAN+rVV10 relaxation of the solid metal in our DFT code (1 atoms): 10 s on 8 vCPUs (AMD EPYC)."]}